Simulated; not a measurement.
{"formula": "UO2(SeO3)", "space_group": "P2_1/m", "property": "surface energy and band edges", "of": {"face": "(1 0 1)", "termination": "2 O, with 2 O at 0.18 Å and O at 0.52 Å beneath it as cut"}, "method": {"name": "r²SCAN+rVV10 on a slab, with HSE06 for the band edges that are marked so", "program": "dft", "known_error": "In our tests on ten faces, ionisation energies were on average 0.4 eV off in HSE06 and 0.8 in r²SCAN, and up to 1.1 and 1.7 too low (MgO), and seven faces' affinities 0.3 and 0.4 eV off on average, and up to 0.9 and 1.2; the surface energy is untested."}, "notes": ["The band edges are the crystal's own, and leave out the face's states in the gap.", "Layers, chains or molecules can stay where the learned potential left them, with forces under the limit, so the outer atoms' moves are unsure.", "The cut breaks 6.2 U–O (2.40 Å) bonds per nm², for the two new faces together.", "The slab is bare and stoichiometric. A learned potential (PET-OMat) chose its cut and starting positions, from which r²SCAN+rVV10 relaxed it, with its middle held. A reconstruction may have been missed.", "The remaining notes are on the crystal's structure and ground state.", "Where empty 5f levels set the gap, that in r²SCAN+rVV10 can be far narrower than a hybrid functional's, and we haven't tested it against measurement.", "With spin–orbit coupling a gap in r²SCAN+rVV10 is usually too narrow, so it needn't be nearer the real one than the gap without."], "caution": "Some of these results are doubtful; see the notes after them.", "values": {"surface_energy_J_per_m2": null, "ionisation_energy_eV": 7.78, "electron_affinity_eV": 5.38, "ionisation_energy_hse06_eV": 8.58, "electron_affinity_hse06_eV": 4.45, "gap_at_face_eV": 2.27, "filled_surface_states_above_valence_top_eV": 0.12, "tensile_surface_stress_averaged_over_directions_N_per_m": 0.4, "outer_atoms_move_out_from_slab_middle_A": {"O": 0.18}}, "structure": {"cell": {"a": 4.231, "b": 9.284, "c": 5.282, "beta": 93.17}, "sites": [["U", "2a", 0, 0, 0], ["Se", "2e", 0.3944, 0.25, 0.6739], ["O", "2e", 0.0191, 0.25, 0.782], ["O", "4f", 0.0159, 0.0961, 0.29], ["O", "4f", 0.4991, 0.6041, 0.1406]], "relaxed_in": "r²SCAN+rVV10", "starting_structure": "a measured one from the Crystallography Open Database", "slab": {"atoms": 84, "thickness_A": 19.3, "surface_cell": {"a": 6.95, "b": 9.28, "gamma": 90.0}}}, "ground_state": {"method": "r²SCAN+rVV10", "program": "dft", "energy_above_hull_meV_per_atom": 0, "magnetic_order": "none"}, "notes_on_the_results": {"notes": ["Relaxed in a learned potential, the crystal would itself distort in this face's cell. That may have lowered the surface energy by up to 0.18 J/m², so it isn't given as a value. The slab's free planes may have distorted too, so its other values are less sure.", "The band edges in HSE06 rest on its gap for the crystal, of 4.13 eV. Spin–orbit coupling, which is left out, may narrow this gap, as it does those of UO₃'s forms by 0.4 to 1.0 eV (Wei et al., 2025). Without it, HSE06's gaps for four of those are 0.3 to 1.3 eV wider than the measured ones. A uranyl group also absorbs light from about 2.5 eV (Skrodzki et al., 2018, Sci. Rep. 8, 11629), by an excitation within the group, which a band gap leaves out.", "The values leave out spin–orbit coupling, which takes the crystal's gap from 2.40 to 2.04 eV, and can move both band edges."]}, "run_times": {"this_property": ["The learned potential PET-OMat, first guess at the structure, which DFT may not use (14 atoms): 13 s on 4 vCPUs (Intel Xeon).", "The learned potential PET-OMat, screening and relaxations of candidate slabs, 3 runs (at most 128 atoms): from 2.2 min (1 face) to 9.1 min (13 faces) on 16 vCPUs (AMD EPYC), summing to 16 min.", "r²SCAN+rVV10 relaxation in a fixed cell, 8 runs (cell with vacuum): from 13 s (28 atoms, 8 k-points, 6 steps) to 80 s (56 atoms, 6 k-points, 9 steps) on 16 vCPUs, summing to 6.5 min.", "r²SCAN+rVV10 single point, 11 runs (cell with vacuum): from 14 s (56 atoms, 4 k-points) to 55 s (84 atoms, 12 k-points) on 16 vCPUs, summing to 6.3 min.", "r²SCAN+rVV10 single point, 4 runs: from 7 s (14 atoms, 75 k-points) to 14 s (28 atoms, 6 k-points, cell with vacuum) on 4 vCPUs (AMD EPYC), summing to 40 s.", "r²SCAN+rVV10 single point with band energies, 4 runs (cell with vacuum): from 51 s (42 atoms, 15 k-points, bands at 21 k-points) to 1.8 min (84 atoms, 12 k-points, bands at 14 k-points) on 16 vCPUs (Intel Xeon), summing to 6.0 min.", "r²SCAN+rVV10 single point with band energies, 2 runs (14 atoms, bands at 1 k-point): 6 s (40 k-points) and 7 s (48 k-points) on 4 vCPUs (AMD EPYC).", "HSE06 single point with band energies (14 atoms, 48 k-points, bands at 1 k-point): 67 s on 16 vCPUs (AMD EPYC).", "HSE06 single point, 4 runs (cell with vacuum): from 2.6 min (28 atoms, 6 k-points) to 2.1 h (56 atoms, 4 k-points) on 16 vCPUs, summing to 4.8 h.", "Together these used 86 vCPU-hours.", "These runs were for 4 cuts of its faces together."]}}